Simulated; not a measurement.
{"formula": "IrPdZnIn", "space_group": "Pmmm", "property": "Mössbauer parameters", "of": {"nucleus": "193Ir"}, "method": {"name": "r²SCAN", "program": "dft", "known_error": "These runs use's own PAW data, which differ from the ground state's."}, "notes": ["Spin–orbit coupling is left out, which can move the gradients at and beside Ir and In. In our tests it moved some heavy elements' by next to nothing, and Bi's in Bi₂Se₃ by over half."], "caution": "The crystal's structure or ground state is in some doubt; see the notes after the results.", "structure": {"cell": {"a": 3.478, "b": 4.2, "c": 4.226}, "sites": [["Ir", "1a", 0, 0, 0], ["Pd", "1g", 0, 0.5, 0.5], ["Zn", "1f", 0.5, 0.5, 0], ["In", "1d", 0.5, 0, 0.5]], "relaxed_in": "r²SCAN", "starting_structure": "a calculated one from the Alexandria database"}, "values": {"sites": {"Ir": {"isomer_shift_mm_per_s": -1.55, "quadrupole_splitting_mm_per_s": 1.78, "Vzz_1e21_V_per_m2": 11.5, "asymmetry": 0.18, "Vzz_axis": "along a"}}}, "ground_state": {"method": "r²SCAN", "program": "dft", "energy_above_hull_meV_per_atom": 66, "magnetic_order": "none"}, "notes_on_the_results": {"notes": ["The parameters are for atoms at rest. Velocities are for the γ ray of 73 keV. The splitting has the sign of eQVzz, for the ground level's tabulated quadrupole moment Q of +751 mb (Stone, IAEA, INDC(NDS)-0833, 2021).", "By Löwdin's projections in the DFT code, Ir's d orbitals hold 8.40 electrons, and dxy + dx²−y² − (dxz + dyz)/2 − dz² is +0.02, with z along the axis of Vzz. These counts move charge from anions to cations, so they compare only between sites with like neighbours, and to about 0.03 electron. A positive imbalance makes Vzz more positive, but uneven p orbitals, which aren't counted, often outweigh it.", "The isomer shift is against Ir metal, from the density at the nucleus by a straight line that is fitted to the measured shifts of 7 sites. So few sites make the known error itself unsure, and five of them are complex ions, which we calculated in salts of our own choice.", "The remaining notes are on the crystal's structure and ground state.", "Started from a learned potential's guess instead, DFT relaxes the crystal into another form, with space group Pmmm and 15.46 Å³ per atom, which is 11 meV per atom lower, and which the energy above the hull doesn't count."]}, "run_times": {"this_property": ["r²SCAN single point with electric field gradients (4 atoms, 15,732 k-points): 2.9 min on 4 vCPUs (Intel Xeon).", "r²SCAN single point with electric field gradients on a coarser k-mesh as a check (4 atoms, 6,188 k-points): 35 s on 4 vCPUs (Intel Xeon).", "r²SCAN single point (4 atoms, 3,388 k-points): 67 s on 4 vCPUs (Intel Xeon).", "Together these used 19 vCPU-minutes."]}}